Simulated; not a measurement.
{"formula": "CuSnAs2", "space_group": "Pmn2_1", "property": "plasma frequency and Fermi velocity", "method": {"name": "r²SCAN", "program": "The DFT code and BoltzTraP2 26.3.1", "known_error": "In our tests on 28 metals, its plasma frequencies missed the measured ones by 13% in the median and were mostly too high, most of all in the magnets Fe and FeSn, at 1.7 and 2.6 times the measured."}, "notes": ["BoltzTraP2 interpolated the bands from 1242 irreducible k-points. The sums over the Fermi surface are at 300 K, without spin–orbit coupling. The plasma frequency is Drude's, unscreened. All electrons are taken to have one mean free path λ, which isn't calculated. Correlations that make electrons heavier are left out."], "values": {"plasma_frequency_eV": 3.68, "rms_fermi_velocity_1e5_m_per_s": 5.29, "resistivity_times_mean_free_path_1e-16_ohm_m2": 20.9, "lowest_plasma_frequency_eV": 3.09, "highest_plasma_frequency_eV": 4.14, "resistivity_times_mean_free_path_along_best_axis_1e-16_ohm_m2": 16.8, "resistivity_times_mean_free_path_along_worst_axis_1e-16_ohm_m2": 31.5}, "structure": {"cell": {"a": 4.121, "b": 8.253, "c": 5.581}, "sites": [["Cu", "2a", 0, 0.1146, 0], ["Sn", "2a", 0, 0.6465, 0.0409], ["As", "2a", 0, 0.353, 0.2387], ["As", "2a", 0, 0.9101, 0.2993]], "relaxed_in": "r²SCAN", "starting_structure": "a calculated one from the Alexandria database"}, "ground_state": {"method": "r²SCAN", "program": "dft", "energy_above_hull_meV_per_atom": 74, "magnetic_order": "none"}, "notes_on_the_results": {"notes": ["The plasma frequency is 4.14 eV along a, 3.73 along c and 3.09 along b, with a root mean square of 3.68. On their own k-mesh, these sums have 0.44 states per eV and atom at the Fermi level.", "The resistivity times λ is 16.8 × 10⁻¹⁶ Ω m² along a, 19.1 along c and 31.5 along b, with a harmonic mean of 20.9."]}, "run_times": {"this_property": ["r²SCAN single point with band energies (8 atoms, 240 k-points, bands at 84 k-points): 17 s on 4 vCPUs (AMD EPYC).", "r²SCAN single point with band energies, 6 runs (8 atoms, 240 k-points): from 11 s (bands at 195 k-points) to 46 s (bands at 320 k-points) on 16 vCPUs, summing to 3.4 min.", "BoltzTraP2, band interpolation and Boltzmann transport, 4 runs (8 atoms, 4 bands): from 4 s (84 irreducible k-points) to 9 s (1,242 irreducible k-points) on 4 vCPUs (Intel Xeon), summing to 24 s.", "Together these used 57 vCPU-minutes."]}}